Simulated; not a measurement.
{"series": "The ions of NiCl₂₋ₙ(OH)ₙ, in the gas", "what_changes": "the number of Cl ligands that OH replaces, n", "about": "These values are gathered from the members' own records, and the series may have further members that aren't given here. A pair of members is compared in the methods that have both. The methods disagree on it if two put it in opposite orders, each by more than any stated margin, and it's otherwise too close to tell if one is within that margin. Signs are counted likewise. A percentage is null where the mean size is within the margin. Agreement between methods doesn't show that they're right.", "quantities": [{"quantity": "the vertical ionisation energy, in eV", "methods_and_checks": ["Single points in PySCF, in a triple-zeta basis with diffuse functions (quadruple zeta for CCSD(T)), on ωB97X-D3(BJ) structures, with a shared spin–orbit shift and, unless the value is vertical, zero-point energy. A member may never have been made. The check that follows covers only the members that are marked as within it. On 24 measured vertical ionisation energies of transition metals' compounds (d⁰ and d¹⁰ halides and oxides, metallocenes and two carbonyls), ωB97M-V is off by a mean of 0.22 eV (2.3%), which passes the limit of 5% that was set beforehand, as do its trends."], "members": [{"member": "NiCl2", "ωB97M-V": 11.49, "PBE0-D3(BJ)": 11.06, "r²SCAN-D4": 10.76, "B2GP-PLYP-D3(BJ)": 11.4, "CCSD(T)": 11.46}, {"member": "NiCl(OH)", "note": "In B2GP-PLYP-D3(BJ), NiCl(OH)⁺ at the neutral's structure slid away from the electronic state that it started in.", "ωB97M-V": 10.99, "PBE0-D3(BJ)": 10.63, "r²SCAN-D4": 10.33, "B2GP-PLYP-D3(BJ)": 11.3, "CCSD(T)": 11.1}, {"member": "Ni(OH)2", "note": "In B2GP-PLYP-D3(BJ), Ni(OH)2⁺ at the neutral's structure slid away from the electronic state that it started in.", "ωB97M-V": 10.58, "PBE0-D3(BJ)": 10.25, "r²SCAN-D4": 9.98, "B2GP-PLYP-D3(BJ)": 10.9, "CCSD(T)": 10.71}], "agreement": {"margin": 0.05, "all methods": {"on_each_member's_sign": {"agree": 3, "disagree": 0}, "on_each_pair's_order": {"agree": 3, "disagree": 0}}, "PBE0-D3(BJ) against ωB97M-V": {"on_each_member's_sign": {"agree": 3, "disagree": 0}, "on_each_pair's_order": {"agree": 3, "disagree": 0}, "mean_difference": -0.373, "mean_absolute_difference_as_percent_of_the_mean_size": 3.4, "mean_absolute_difference_in_changes_between_members_as_percent_of_their_mean_size": 11.0}, "r²SCAN-D4 against ωB97M-V": {"on_each_member's_sign": {"agree": 3, "disagree": 0}, "on_each_pair's_order": {"agree": 3, "disagree": 0}, "mean_difference": -0.663, "mean_absolute_difference_as_percent_of_the_mean_size": 6.0, "mean_absolute_difference_in_changes_between_members_as_percent_of_their_mean_size": 14.3}, "B2GP-PLYP-D3(BJ) against ωB97M-V": {"on_each_member's_sign": {"agree": 3, "disagree": 0}, "on_each_pair's_order": {"agree": 3, "disagree": 0}, "mean_difference": 0.18, "mean_absolute_difference_as_percent_of_the_mean_size": 2.2, "mean_absolute_difference_in_changes_between_members_as_percent_of_their_mean_size": 45.1}, "CCSD(T) against ωB97M-V": {"on_each_member's_sign": {"agree": 3, "disagree": 0}, "on_each_pair's_order": {"agree": 3, "disagree": 0}, "mean_difference": 0.07, "mean_absolute_difference_as_percent_of_the_mean_size": 0.8, "mean_absolute_difference_in_changes_between_members_as_percent_of_their_mean_size": 17.6}}}, {"quantity": "the adiabatic ionisation energy, in eV", "methods_and_checks": ["Single points in PySCF, in a triple-zeta basis with diffuse functions (quadruple zeta for CCSD(T)), on ωB97X-D3(BJ) structures, with a shared spin–orbit shift and, unless the value is vertical, zero-point energy. A member may never have been made. Each ion has the lowest form that any start reached. Other isomers weren't searched for, and may lie lower. The check that follows covers only the members that are marked as within it. On 23 measured adiabatic ionisation energies of transition metals' compounds (small oxides, carbonyls, Cp compounds and three monofluorides), ωB97M-V is off by a mean of 0.22 eV (2.9%), which passes the limit of 5% that was set beforehand, as do its trends."], "members": [{"member": "NiCl2", "note": "The methods disagree on the spin of NiCl2⁺: in CCSD(T) the quartet, at the neutral's structure, is 0.12 eV below the relaxed doublet that is given, in electronic energy. The methods disagree on the spin of NiCl2⁺: the quartet is lower in PBE0-D3(BJ) and r²SCAN-D4, by up to 0.57 eV. The relaxed NiCl2⁺ is taken as the doublet in every method. In PBE0-D3(BJ), r²SCAN-D4 and CCSD(T) the adiabatic ionisation energy is above the vertical one, by up to 0.59 eV in electronic energy, which a method's own lowest structures and states couldn't give. These are single points on ωB97X-D3(BJ)'s, so at least one of the two values is poor there. Its own record has more doubts.", "ωB97M-V": 11.39, "PBE0-D3(BJ)": 11.26, "r²SCAN-D4": 11.34, "B2GP-PLYP-D3(BJ)": 11.43, "CCSD(T)": 11.57}, {"member": "NiCl(OH)", "ωB97M-V": 10.92, "PBE0-D3(BJ)": 10.6, "r²SCAN-D4": 10.29, "B2GP-PLYP-D3(BJ)": 11.15, "CCSD(T)": 11.05}, {"member": "Ni(OH)2", "ωB97M-V": 10.25, "PBE0-D3(BJ)": 9.98, "r²SCAN-D4": 9.71, "B2GP-PLYP-D3(BJ)": 10.73, "CCSD(T)": 10.38}], "agreement": {"margin": 0.05, "all methods": {"on_each_member's_sign": {"agree": 3, "disagree": 0}, "on_each_pair's_order": {"agree": 3, "disagree": 0}}, "PBE0-D3(BJ) against ωB97M-V": {"on_each_member's_sign": {"agree": 3, "disagree": 0}, "on_each_pair's_order": {"agree": 3, "disagree": 0}, "mean_difference": -0.24, "mean_absolute_difference_as_percent_of_the_mean_size": 2.2, "mean_absolute_difference_in_changes_between_members_as_percent_of_their_mean_size": 16.7}, "r²SCAN-D4 against ωB97M-V": {"on_each_member's_sign": {"agree": 3, "disagree": 0}, "on_each_pair's_order": {"agree": 3, "disagree": 0}, "mean_difference": -0.407, "mean_absolute_difference_as_percent_of_the_mean_size": 3.7, "mean_absolute_difference_in_changes_between_members_as_percent_of_their_mean_size": 50.9}, "B2GP-PLYP-D3(BJ) against ωB97M-V": {"on_each_member's_sign": {"agree": 3, "disagree": 0}, "on_each_pair's_order": {"agree": 3, "disagree": 0}, "mean_difference": 0.25, "mean_absolute_difference_as_percent_of_the_mean_size": 2.3, "mean_absolute_difference_in_changes_between_members_as_percent_of_their_mean_size": 38.6}, "CCSD(T) against ωB97M-V": {"on_each_member's_sign": {"agree": 3, "disagree": 0}, "on_each_pair's_order": {"agree": 3, "disagree": 0}, "mean_difference": 0.147, "mean_absolute_difference_as_percent_of_the_mean_size": 1.4, "mean_absolute_difference_in_changes_between_members_as_percent_of_their_mean_size": 4.4}}}, {"quantity": "the adiabatic electron affinity, in eV", "methods_and_checks": ["Single points in PySCF, in a triple-zeta basis with diffuse functions (quadruple zeta for CCSD(T)), on ωB97X-D3(BJ) structures, with a shared spin–orbit shift and, unless the value is vertical, zero-point energy. A member may never have been made. Each ion has the lowest form that any start reached. Other isomers weren't searched for, and may lie lower. The check that follows covers only the members that are marked as within it. On 36 measured adiabatic electron affinities of transition metals' compounds (mostly oxides and carbonyls, with only two halides), ωB97M-V is off by a mean of 0.20 eV (9.8%), which passes the limit of 12% that was set beforehand, as do its trends."], "members": [{"member": "NiCl2", "ωB97M-V": 2.96, "PBE0-D3(BJ)": 2.83, "r²SCAN-D4": 2.64, "B2GP-PLYP-D3(BJ)": 3.43, "CCSD(T)": 3.05}, {"member": "NiCl(OH)", "ωB97M-V": 2.25, "PBE0-D3(BJ)": 2.14, "r²SCAN-D4": 2.05, "B2GP-PLYP-D3(BJ)": 2.76, "CCSD(T)": 2.38}, {"member": "Ni(OH)2", "note": "In the reference determinant of B2GP-PLYP-D3(BJ), Ni(OH)2⁻ is a mixture of spins (⟨S²⟩ is 1.22, against 0.75 for a pure doublet), which makes B2GP-PLYP-D3(BJ) less sure.", "ωB97M-V": 1.62, "PBE0-D3(BJ)": 1.53, "r²SCAN-D4": 1.54, "B2GP-PLYP-D3(BJ)": 1.58, "CCSD(T)": 1.76}], "agreement": {"margin": 0.05, "all methods": {"on_each_member's_sign": {"agree": 3, "disagree": 0}, "on_each_pair's_order": {"agree": 3, "disagree": 0}}, "PBE0-D3(BJ) against ωB97M-V": {"on_each_member's_sign": {"agree": 3, "disagree": 0}, "on_each_pair's_order": {"agree": 3, "disagree": 0}, "mean_difference": -0.11, "mean_absolute_difference_as_percent_of_the_mean_size": 4.8, "mean_absolute_difference_in_changes_between_members_as_percent_of_their_mean_size": 3.0}, "r²SCAN-D4 against ωB97M-V": {"on_each_member's_sign": {"agree": 3, "disagree": 0}, "on_each_pair's_order": {"agree": 3, "disagree": 0}, "mean_difference": -0.2, "mean_absolute_difference_as_percent_of_the_mean_size": 8.8, "mean_absolute_difference_in_changes_between_members_as_percent_of_their_mean_size": 17.9}, "B2GP-PLYP-D3(BJ) against ωB97M-V": {"on_each_member's_sign": {"agree": 3, "disagree": 0}, "on_each_pair's_order": {"agree": 3, "disagree": 0}, "mean_difference": 0.313, "mean_absolute_difference_as_percent_of_the_mean_size": 14.9, "mean_absolute_difference_in_changes_between_members_as_percent_of_their_mean_size": 41.0}, "CCSD(T) against ωB97M-V": {"on_each_member's_sign": {"agree": 3, "disagree": 0}, "on_each_pair's_order": {"agree": 3, "disagree": 0}, "mean_difference": 0.12, "mean_absolute_difference_as_percent_of_the_mean_size": 5.3, "mean_absolute_difference_in_changes_between_members_as_percent_of_their_mean_size": 3.7}}}, {"quantity": "the peak of the total cross section for ionisation by electrons, in Å²", "methods_and_checks": ["The binary-encounter-Bethe (BEB) model, on PySCF's Hartree–Fock orbitals with its threshold moved to DFT's ionisation energy, or on G₀W₀'s levels from ωB97X-D3(BJ). Both have core potentials beyond Ne. On 1 measured peak cross section of a transition metal's compound, BEB on Hartree–Fock's levels is off by 0.30 Å² (2.0%), but that is too few to judge."], "members": [{"member": "NiCl2", "BEB on Hartree–Fock's levels": 8.8, "BEB on G₀W₀'s levels": 9.49}, {"member": "NiCl(OH)", "BEB on Hartree–Fock's levels": 7.57, "BEB on G₀W₀'s levels": 8.37}, {"member": "Ni(OH)2", "BEB on Hartree–Fock's levels": 6.48, "BEB on G₀W₀'s levels": 7.74}], "agreement": {"BEB on G₀W₀'s levels against BEB on Hartree–Fock's levels": {"on_each_member's_sign": {"agree": 3, "disagree": 0}, "on_each_pair's_order": {"agree": 3, "disagree": 0}, "mean_difference": 0.917, "mean_absolute_difference_as_percent_of_the_mean_size": 12.0, "mean_absolute_difference_in_changes_between_members_as_percent_of_their_mean_size": 24.6}}}, {"quantity": "the mean static electronic polarisability, in Å³", "methods_and_checks": ["ωB97M-V without its VV10 term, in PySCF, with all electrons in x2c-TZVPPall and diffuse functions. The polarisability is the electronic part alone, from the dipole in small static fields. The check that follows covers only the members that are marked as within it. On 16 measured polarisabilities (of hydrides, halides, three metallocenes and OsO4), ωB97M-V is off by a mean of 0.31 Å³ (3.6%), which passes the limit of 6% that was set beforehand, as do its trends."], "members": [{"member": "NiCl2", "ωB97M-V": 8.27}, {"member": "NiCl(OH)", "ωB97M-V": 6.79}, {"member": "Ni(OH)2", "ωB97M-V": 5.28}]}]}